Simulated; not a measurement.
{"formula": "CaPtGe", "space_group": "Pnma", "property": "orbital make-up of the electronic states", "method": {"name": "r²SCAN, with Löwdin's projections of the states", "program": "our DFT code", "known_error": "In our tests on 61 crystals, our DFT code and VASP agreed within 0.05 eV on a centre and 1 point on a share nine times in ten, but another choice of orbitals often changes a share by 10 to 60% of itself, and typically moves a centre by 0.1 eV, or by 0.3 for an early metal's d and 0.7 for a metal's p."}, "notes": ["Our DFT code projects the states on free atoms' orbitals, made orthogonal by Löwdin's method, and our own script averages over energy, so counts and shares are approximate.", "A shell's centre is the mean energy of the middle 80% of its filled states, over all its element's atoms, and its marks are the means around their 10% and 90% points. Its count includes its share of the bonds, so a formally empty shell has one too.", "Energies are from the Fermi level, and states are counted down to −12 eV, or −17 for Ge 4s and Ge 4p. A shell may have gaps between its marks, so its centre is a mean and needn't be a level. Weight in a distant band can pull a mark far out, and the centre too.", "Densities of states are of both spins, and are converged to about 5%, except beside narrow peaks and in dips. Those at the Fermi level are averaged over about 0.1 eV, so beside a steep edge they take in its tail.", "The rest of the states lies in shells that aren't named, such as most elements' outer s, or in no orbital, as between the atoms. Most metals' empty p shells aren't projected on, so their neighbours' counts and shares take in part of that weight.", "The empty d shell of Ca is projected on for the shares, and not for the counts.", "The d shell of Ca is wide enough to take in part of the neighbours' states, so its weight at the Fermi level can be too high.", "These states are calculated without spin–orbit coupling, which would split Pt 5d."], "caution": "The crystal's structure or ground state is in some doubt; see the notes after the results.", "structure": {"cell": {"a": 7.178, "b": 4.418, "c": 7.42}, "sites": [["Ca", "4c", 0.0068, 0.25, 0.1966], ["Pt", "4c", 0.3022, 0.25, 0.9079], ["Ge", "4c", 0.1807, 0.25, 0.5828]], "relaxed_in": "r²SCAN", "starting_structure": "a measured one from the Crystallography Open Database"}, "values": {"filled_shells": {"Pt 5d": {"electrons_per_atom": 9.2, "centre_eV": -3.43, "lower_mark_eV": -4.8, "upper_mark_eV": -1.9}, "Ge 4s": {"electrons_per_atom": 1.6, "centre_eV": -8.8, "lower_mark_eV": -10.2, "upper_mark_eV": -2.7}, "Ge 4p": {"electrons_per_atom": 3.3, "centre_eV": -3.1, "lower_mark_eV": -5.4, "upper_mark_eV": -0.4}}, "states_at_the_fermi_level_per_eV_per_atom": 0.41, "mean_states_per_eV_per_atom_in_ranges_from_the_fermi_level": {"−1.5 to 0 eV": 0.5, "−0.3 to 0 eV": 0.43, "0 to 0.3 eV": 0.41, "0 to 1.5 eV": 0.35}, "shares_at_the_fermi_level_percent": {"Ge 4p": 43, "Ca 3d": 21, "Pt 5d": 21, "Ge 4s": 4, "the rest": 11}, "states_at_the_fermi_level_per_eV_per_atom_of_its_element": {"Ca 3d": 0.26, "Pt 5d": 0.26, "Ge 4s": 0.046, "Ge 4p": 0.52}}, "ground_state": {"method": "r²SCAN", "program": "our DFT code", "energy_above_hull_meV_per_atom": 0, "magnetic_order": "none"}, "notes_on_the_results": {"notes": ["Within 1.5 eV of the Fermi level the density of states, per eV and atom and averaged over about 0.1 eV, is highest (0.67) at −0.55 eV. It stays above half of that from −1.43 to +0.93 eV. Within 1.5 eV of the Fermi level it is lowest (0.21) at the upper end of that range.", "The remaining notes are on the crystal's structure and ground state.", "Learned potentials relaxed some other structures of this formula and put them higher, and DFT didn't calculate them, so one may still be lower."]}, "run_times": {"this_property": ["Our DFT code, r²SCAN single point with density of states, 2 runs (12 atoms, 200 k-points, 1,215-point k-mesh for the density of states): 27 to 28 s each on 16 vCPUs (AMD EPYC).", "Of these, the runs added for the analysis of the shells (methods run: r²SCAN) used 7.2 vCPU-minutes.", "Of these, the runs added for the analysis of the Fermi level (methods run: r²SCAN) used 7.5 vCPU-minutes.", "A calculation may also rest on runs that weren't added for it."]}}